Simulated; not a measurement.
{"formula": "La6ZnSn2", "space_group": "P-62m", "property": "plasma frequency and Fermi velocity", "method": {"name": "r²SCAN", "program": "The DFT code and BoltzTraP2 26.3.1", "known_error": "In our tests on 28 metals, its plasma frequencies missed the measured ones by 13% in the median and were mostly too high, most of all in the magnets Fe and FeSn, at 1.7 and 2.6 times the measured."}, "notes": ["BoltzTraP2 interpolated the bands from 160 irreducible k-points. The sums over the Fermi surface are at 300 K, without spin–orbit coupling. The plasma frequency is Drude's, unscreened. All electrons are taken to have one mean free path λ, which isn't calculated. Correlations that make electrons heavier are left out.", "These are the figures of the magnetic order that is given, and can change much with that order.", "The remaining notes are on the crystal's structure and ground state.", "r²SCAN can give a metal moments that are too large, or that the real one lacks, and can choose the wrong order."], "caution": "The crystal's structure or ground state is in some doubt; see the notes after the results.", "structure": {"cell": {"a": 8.377, "c": 4.795}, "sites": [["La", "3f", 0.4378, 0, 0], ["La", "3g", 0.7802, 0, 0.5], ["Zn", "1a", 0, 0, 0], ["Sn", "2d", "1/3", "2/3", 0.5]], "relaxed_in": "r²SCAN", "starting_structure": "a calculated one from the Alexandria database"}, "values": {"plasma_frequency_eV": 2.14, "rms_fermi_velocity_1e5_m_per_s": 2.77, "resistivity_times_mean_free_path_1e-16_ohm_m2": 32.7, "lowest_plasma_frequency_eV": 1.71, "highest_plasma_frequency_eV": 2.82, "resistivity_times_mean_free_path_along_best_axis_1e-16_ohm_m2": 22.1, "resistivity_times_mean_free_path_along_worst_axis_1e-16_ohm_m2": 43.1, "spin_polarisation_of_current_percent": 23}, "ground_state": {"method": "r²SCAN", "program": "dft", "energy_above_hull_meV_per_atom": 6, "magnetic_order": "ferromagnetic"}, "notes_on_the_results": {"notes": ["The plasma frequency is 1.71 eV in the ab plane and 2.82 along c, with a root mean square of 2.14.", "The resistivity times λ is 43.1 × 10⁻¹⁶ Ω m² in the ab plane and 22.1 along c, with a harmonic mean of 32.7.", "The mean plasma frequency is 1.68 eV for the majority spin and 1.33 eV for the minority spin, which add in squares. In these sums the two spins have 0.58 and 0.16 states per eV and atom, with root-mean-square velocities of 2.46 and 3.66 × 10⁵ m/s. With one relaxation time, the current's spin polarisation is 23%, in favour of the majority spin.", "The remaining notes are on the crystal's structure and ground state.", "Started from a learned potential's guess instead, DFT relaxes the crystal into another form, with space group P-62m and 33.15 Å³ per atom, which is 4 meV per atom lower."]}, "run_times": {"this_property": ["r²SCAN single point with band energies, 5 runs (9 atoms, 432 k-points, spin-polarised): from 36 s (bands at 42 k-points) to 82 s (bands at 320 k-points) on 16 vCPUs (AMD EPYC), summing to 5.0 min.", "BoltzTraP2, band interpolation and Boltzmann transport, 3 runs (9 atoms, 15 bands): from 3 s (42 irreducible k-points) to 5 s (160 irreducible k-points) on 4 vCPUs (AMD EPYC), summing to 11 s.", "Together these used 81 vCPU-minutes."]}}